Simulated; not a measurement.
{"formula": "Fe1.5Pd0.5MnAl", "space_group": "I4mm", "property": "random alloy", "of": {"alloy": "(Fe1-xPdx)2MnAl", "x": 0.25}, "method": {"name": "r²SCAN on a special quasirandom cell of 64 atoms, at 0 K and without the entropy of mixing", "program": "The DFT code, and icet 4.0 for the arrangement", "known_error": "We have no test on such alloys, and in our tests on eight alloys of two metals, the mixing energy missed the measured or fitted one by 17 meV per atom on average, and by 48 in Cu–Au."}, "notes": ["In our tests on small cells of metals, the k-points left errors of up to 4 meV per atom in the mixing energy. That couldn't be checked here, and the error may be larger.", "In our tests on metals, r²SCAN made strong magnets' moments 14% too large on average, and gave moments to many that have no magnetic order, which can also shift a mixing energy.", "r²SCAN puts the magnetic metals Cr, Fe and Co too low in energy beside many of their compounds, so one that has been made can seem unstable, most of all where that element is among its competing phases. In our tests, the formation energies of CoSb, Co₂P, Zr₂Co, HfCo₂, FeGe, FeSi and Cr₃Si lay about 0.1 to 0.2 eV per atom above measured ones, but those of Pt's alloys with Cr or Fe (CrPt₃, FePt, FePt₃ and Fe₃Pt) lay about as far below."], "values": {"mixing_energy_meV_per_atom": 50.6, "interaction_parameter_eV_per_shared_site": 0.54, "formation_energy_eV_per_atom": -0.205, "net_spin_moment_μB_per_atom": null, "mean_sizes_of_spin_moments_in_atomic_spheres_μB": {"Fe": 2.58, "Pd": 0.06, "Mn": 3.46}, "density_g_per_cm3": 6.88, "volume_Å3_per_atom": 13.2, "volume_above_vegards_law_percent": -0.6}, "structure": {"cell": {"a": 4.086, "c": 6.327}, "sites": [[{"Fe": 0.75, "Pd": 0.25}, "4b", 0, 0.5, 0], ["Mn", "2a", 0, 0, 0.2514], ["Al", "2a", 0, 0, 0.7457]], "relaxed_in": "r²SCAN", "starting_structure": "one between the relaxed Fe2MnAl and Pd2MnAl, both begun in the structure of Fe2MnAl, which is a calculated one from the Materials Project"}, "ground_state": {"method": "r²SCAN", "program": "dft", "energy_above_hull_meV_per_atom": 125}, "notes_on_the_results": {"notes": ["Pd2MnAl keeps this space group, but differs much from Fe2MnAl in its atoms' places or its cell's shape, and the mixing energy and Vegard's law are taken from that form.", "By a learned potential, Pd2MnAl would distort in this structure and gain 5 meV per atom. Its energy and volume leave that out, while the alloy's cell was free to distort, so the mixing energy may be too low, and the departure from Vegard's law may be the distortion's.", "Among measured and predicted phases the hull is of Fe5Al (C2/m), PdAl (P2_13), Mn3Al (I4/mmm) and Mn, and lies 74 meV per atom below those end members.", "The cell's spins were started in the antiferromagnetic order that was found for Fe2MnAl. No other start was tried, so a lower state may exist, and a real alloy's spins may be disordered. The mixing energy is taken from each end member's own lowest state, which for Pd2MnAl is antiferromagnetic.", "The structure is the supercell's average, in Fe2MnAl's symmetry, and the atoms lie up to 0.20 Å from its sites. A learned potential took the relaxation's first steps, and DFT finished it.", "The formation energy is relative to ferromagnetic bcc Fe, fcc Pd (ferromagnetic in r²SCAN, unlike the real metal; the moments lower that metal by about 10 meV per Pd atom), antiferromagnetic δ-Mn (lower in r²SCAN than its usual form) and fcc Al.", "The cell's net moment of 0.01 μB per atom doesn't count as a value, since it may depend on this one arrangement, and on how its spins were started."]}, "run_times": {"this_property": ["r²SCAN single point, 24 runs: from 4 s (4 atoms, 1,024 k-points, light settings) to 20 s (8 atoms, 512 k-points, spin-polarised, light settings) on 4 vCPUs, summing to 3.2 min.", "r²SCAN relaxation, 8 runs (spin-polarised): from 9 s (4 atoms, 9×9×9 k-mesh, 6 steps) to 51 s (4 atoms, 16×16×16 k-mesh, 5 steps) on 4 vCPUs, summing to 3.7 min.", "r²SCAN single point, 3 runs (8 atoms, 512 k-points, spin-polarised, light settings): 19 to 65 s each on 4 vCPUs, summing to 1.8 min.", "r²SCAN single point with band energies (8 atoms, 968 k-points, bands at 205 k-points, spin-polarised): 50 s on 4 vCPUs (AMD EPYC).", "The learned potential PET-OMat, first guess at the structure, which DFT may not use (8 atoms): 8 s on 4 vCPUs (Intel Xeon).", "r²SCAN single point, 16 runs (spin-polarised): from 10 s (8 atoms, 72 k-points) to 33 s (8 atoms, 768 k-points) on 4 vCPUs (AMD EPYC), summing to 4.9 min.", "r²SCAN single point, 10 runs (spin-polarised): from 12 s (16 atoms, 256 k-points, light settings) to 6.8 min (64 atoms, 5×5×5 k-mesh) on 16 vCPUs (AMD EPYC), summing to 9.9 min.", "r²SCAN relaxation, 11 runs (spin-polarised): from 15 s (8 atoms, 360 k-points, 9 steps) to 6.2 min (64 atoms, 4×4×4 k-mesh, 7 steps) on 16 vCPUs (AMD EPYC), summing to 11 min.", "r²SCAN relaxation, 2 runs (8 atoms, 128 k-points, spin-polarised): 11 s (2 steps) and 27 s (7 steps) on 4 vCPUs (AMD EPYC).", "r²SCAN single point with band energies (16 atoms, 432 k-points, bands at 112 k-points, spin-polarised): 35 s on 16 vCPUs (AMD EPYC).", "The learned potential PET-OMat, relaxations of the shaken end members, with the choice of their supercell (64 atoms): 25 s on 4 vCPUs (Intel Xeon).", "icet and the learned potential PET-OMat, search for a special quasirandom structure, and its relaxation to start DFT from (64 atoms): 38 s on 4 vCPUs (Intel Xeon).", "Together these used 6.7 vCPU-hours.", "Its runs, timed or not, include those on its pure end members."]}}